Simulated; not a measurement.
{"formula": "AgAuBr3", "space_group": "P-1", "property": "plasma frequency and Fermi velocity", "method": {"name": "r²SCAN+rVV10", "program": "The DFT code and BoltzTraP2 26.3.1", "known_error": "In our tests on 28 metals, its plasma frequencies missed the measured ones by 13% in the median and were mostly too high, most of all in the magnets Fe and FeSn, at 1.7 and 2.6 times the measured."}, "notes": ["BoltzTraP2 interpolated the bands from 1156 irreducible k-points. The sums over the Fermi surface are at 300 K, without spin–orbit coupling. The plasma frequency is Drude's, unscreened. All electrons are taken to have one mean free path λ, which isn't calculated. Correlations that make electrons heavier are left out.", "These are the figures of the magnetic order that is given, and can change much with that order.", "The remaining notes are on the crystal's structure and ground state.", "Without a U, r²SCAN+rVV10 can turn an insulating oxide or halide with moments into a metal.", "r²SCAN+rVV10 can give a metal moments that are too large, or that the real one lacks, and can choose the wrong order."], "caution": "Some of these results are doubtful; see the notes after them.", "values": {"plasma_frequency_eV": 1.0, "rms_fermi_velocity_1e5_m_per_s": 2.19, "resistivity_times_mean_free_path_1e-16_ohm_m2": 119, "lowest_plasma_frequency_eV": 0.3, "highest_plasma_frequency_eV": 1.45, "resistivity_times_mean_free_path_along_best_axis_1e-16_ohm_m2": 61.9, "resistivity_times_mean_free_path_along_worst_axis_1e-16_ohm_m2": 768}, "structure": {"cell": {"a": 6.698, "b": 7.223, "c": 6.885, "alpha": 87.91, "beta": 66.19, "gamma": 64.76}, "sites": [["Ag", "2i", 0.1664, 0.4811, 0.1556], ["Au", "2i", 0.1804, 0.9816, 0.6757], ["Br", "2i", 0.0122, 0.7655, 0.5671], ["Br", "2i", 0.3062, 0.2374, 0.7649], ["Br", "2i", 0.37, 0.7128, 0.8835]], "relaxed_in": "r²SCAN+rVV10", "starting_structure": "a calculated one from the Alexandria database"}, "ground_state": {"method": "r²SCAN+rVV10", "program": "dft", "energy_above_hull_meV_per_atom": 78, "magnetic_order": "antiferromagnetic", "kind_of_order_is_decided_in_this_method": false}, "notes_on_the_results": {"notes": ["The plasma frequency is 1.45 eV at 10° from [1−11], 0.90 at 15° from b and 0.30 at 24° from the normal to the bc plane, with a root mean square of 1.00. On their own k-mesh, these sums have 0.22 states per eV and atom at the Fermi level.", "The resistivity times λ is 61.9 × 10⁻¹⁶ Ω m² at 8° from [1−11], 129 at 15° from [110] and 768 at 24° from the normal to the bc plane, with a harmonic mean of 119.", "In this method it has few carriers, whose number rests on a slight overlap of the bands, so these figures are only rough.", "The remaining notes are on the crystal's structure and ground state.", "The magnetic order is undecided, since the lowest states are too close to rank with confidence."]}, "run_times": {"this_property": ["r²SCAN+rVV10 single point with band energies, 6 runs (10 atoms, 392 k-points, spin-polarised): from 69 s (bands at 148 k-points) to 4.2 min (bands at 578 k-points) on 16 vCPUs (Intel Xeon), summing to 16 min.", "BoltzTraP2, band interpolation and Boltzmann transport, 3 runs (10 atoms, 4 bands): from 2 s (148 irreducible k-points) to 5 s (1,156 irreducible k-points) on 4 vCPUs (AMD EPYC), summing to 9 s.", "Together these used 4.3 vCPU-hours."]}}